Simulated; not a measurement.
{"formula": "Sc(NO3)3", "space_group": "P2_1/c", "property": "one free layer's structure and bands, and the energy to peel it off the crystal", "method": {"name": "r²SCAN+rVV10, with HSE06 for the gap that is marked so", "program": "dft", "known_error": "In our tests its exfoliation energies lay within the wide scatter of measurements for three crystals and 35% under the one measurement for a fourth, the gaps of 11 monolayers were on average a fifth narrower than tunnelling spectra give on a substrate (which itself narrows them), and the ionisation energies of three dichalcogenides were within 0.15 eV of the usual values on a substrate, so that with the narrow gaps their affinities came out 0.4 to 0.6 eV too large, while wide-gap BN's ionisation energy was 1.5 eV too small. Those tests were all without HSE06."}, "notes": ["The layer's values leave out spin–orbit coupling.", "The shortest contact between the crystal's layers is O–O.", "The layer was relaxed with about 14 Å of vacuum between its images, keeping its symmetry, and wasn't tested for distortions or unstable vibrations. Its cell is converged to about 0.3% by its stress, with any steps made between relaxations in fixed cells.", "The space group and the ground state are the bulk crystal's, as are the sizes of the errors in the later notes, though their warnings about the method hold for the layer too.", "The remaining notes are on the crystal's structure and ground state.", "The gap in r²SCAN+rVV10 is typically 20 to 30% too narrow, by our tests."], "caution": "Some of these results are doubtful; see the notes after them.", "structure": {"free_layer": {"layer_group_in_its_standard_setting": "p2_1/b11", "cell": {"a": 5.787, "b": 9.206, "gamma": 90.0}, "columns": ["element", "x", "y", "height_Å"], "atoms": [["Sc", 0.176, 0.802, -2.477], ["Sc", 0.324, 0.302, -2.477], ["Sc", 0.676, 0.698, 2.477], ["Sc", 0.824, 0.198, 2.477], ["N", 0.1982, 0.0435, -4.199], ["N", 0.3018, 0.5435, -4.199], ["N", 0.7296, 0.8172, -3.024], ["N", 0.7704, 0.3172, -3.024], ["N", 0.1163, 0.3303, -0.142], ["N", 0.3837, 0.8303, -0.142], ["N", 0.6163, 0.1697, 0.142], ["N", 0.8837, 0.6697, 0.142], ["N", 0.2296, 0.6828, 3.024], ["N", 0.2704, 0.1828, 3.024], ["N", 0.6982, 0.4565, 4.199], ["N", 0.8018, 0.9565, 4.199], ["O", 0.2267, 0.1325, -5.056], ["O", 0.2733, 0.6325, -5.056], ["O", 0.1324, 0.9147, -4.408], ["O", 0.3676, 0.4147, -4.408], ["O", 0.6503, 0.2161, -3.484], ["O", 0.8497, 0.7161, -3.484], ["O", 0.5245, 0.8318, -3.353], ["O", 0.9755, 0.3318, -3.353], ["O", 0.2344, 0.0729, -2.942], ["O", 0.2656, 0.5729, -2.942], ["O", 0.6734, 0.4055, -2.242], ["O", 0.8266, 0.9055, -2.242], ["O", 0.5347, 0.1562, -0.987], ["O", 0.9654, 0.6562, -0.987], ["O", 0.0679, 0.2254, -0.901], ["O", 0.4321, 0.7254, -0.901], ["O", 0.2436, 0.9223, -0.603], ["O", 0.2564, 0.4223, -0.603], ["O", 0.7436, 0.5777, 0.603], ["O", 0.7564, 0.0777, 0.603], ["O", 0.5679, 0.2746, 0.901], ["O", 0.9321, 0.7746, 0.901], ["O", 0.0347, 0.3438, 0.987], ["O", 0.4653, 0.8438, 0.987], ["O", 0.1734, 0.0945, 2.242], ["O", 0.3266, 0.5945, 2.242], ["O", 0.7344, 0.4271, 2.942], ["O", 0.7656, 0.9272, 2.942], ["O", 0.0245, 0.6682, 3.353], ["O", 0.4755, 0.1682, 3.353], ["O", 0.1503, 0.2839, 3.484], ["O", 0.3497, 0.7839, 3.484], ["O", 0.6324, 0.5853, 4.408], ["O", 0.8676, 0.0853, 4.408], ["O", 0.7267, 0.3675, 5.056], ["O", 0.7733, 0.8675, 5.056]], "relaxed_in": "r²SCAN+rVV10"}, "bulk_crystal": {"cell": {"a": 10.813, "b": 5.811, "c": 9.256, "beta": 96.69}, "sites": [["Sc", "4e", 0.2305, 0.1823, 0.2285], ["N", "4e", 0.0126, 0.1127, 0.6737], ["N", "4e", 0.2818, 0.7385, 0.2188], ["N", "4e", 0.3913, 0.2153, 1.0116], ["O", "4e", 0.0562, 0.252, 0.0861], ["O", "4e", 0.0828, 0.0674, 0.7886], ["O", "4e", 0.093, 0.5328, 0.8531], ["O", "4e", 0.2112, 0.6646, 0.6188], ["O", "4e", 0.2743, 0.2385, 0.9643], ["O", "4e", 0.3092, 0.5324, 0.2124], ["O", "4e", 0.3249, 0.6395, 0.8238], ["O", "4e", 0.412, 0.1577, 0.1434], ["O", "4e", 0.4714, 0.2528, 0.4339]], "relaxed_in": "r²SCAN+rVV10", "starting_structure": "a guess, made by putting other elements into another crystal's structure, and relaxing or resizing it with learned potentials"}}, "values": {"exfoliation_energy_meV_per_Å2": 16.9, "exfoliation_energy_meV_per_atom": 18, "layer_band_gap_eV": 3.68, "layer_gap_is_direct": true, "layer_valence_top_at": "Γ", "layer_conduction_bottom_at": "Γ", "layer_band_gap_hse06_eV": 5.13, "layer_ionisation_energy_eV": 8.85, "layer_electron_affinity_eV": 5.17, "layer_magnetic_order": "none", "layer_thickness_between_outermost_nuclei_Å": 10.11, "layer_strain_when_freed_percent": {"least": -0.5, "greatest": -0.4}, "layer_spacing_in_the_crystal_Å": 10.74, "shortest_contact_between_layers_Å": 2.8}, "ground_state": {"method": "r²SCAN+rVV10", "program": "dft", "energy_above_hull_meV_per_atom": 0, "magnetic_order": "none"}, "notes_on_the_results": {"notes": ["Where the edges lie is less sure than the gap, since other valleys may come close.", "In HSE06, by the DFT code, at the same positions and without spin–orbit coupling, the layer's gap is 5.13 eV, direct or nearly so. The nitrate ion also absorbs light near 4.1 eV, by an excitation within the ion, which a band gap leaves out (in water at 303 nm: Holliman et al., 2017, Sci. Rep. 7, 11105). The crystal's gap in HSE06 is 5.14 eV."]}, "run_times": {"this_property": ["r²SCAN+rVV10 single point, 12 runs (52 atoms): from 10 s (36 k-points) to 25 s (12 k-points, cell with vacuum) on 16 vCPUs (AMD EPYC), summing to 2.6 min.", "r²SCAN+rVV10 relaxation in a fixed cell, 4 runs (52 atoms, 12 k-points, cell with vacuum): from 28 s (7 steps) to 37 s (9 steps) on 16 vCPUs (AMD EPYC), summing to 2.1 min.", "r²SCAN+rVV10 single point with band energies, 2 runs (52 atoms, 12 k-points, cell with vacuum): 21 s (bands at 10 k-points) and 25 s (bands at 34 k-points) on 16 vCPUs (AMD EPYC).", "HSE06 single point with band energies (52 atoms, 6 k-points, bands at 1 k-point, cell with vacuum): 38 s on 32 vCPUs (AMD EPYC).", "HSE06 single point with band energies (52 atoms, 12 k-points, bands at 2 k-points): 39 s on 16 vCPUs (AMD EPYC).", "Together these used 2.0 vCPU-hours."]}}